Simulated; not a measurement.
{"formula": "LaYMg14", "space_group": "P-6m2", "property": "plasma frequency and Fermi velocity", "method": {"name": "r²SCAN", "program": "The DFT code and BoltzTraP2 26.3.1", "known_error": "In our tests on 28 metals, its plasma frequencies missed the measured ones by 13% in the median and were mostly too high, most of all in the magnets Fe and FeSn, at 1.7 and 2.6 times the measured."}, "notes": ["BoltzTraP2 interpolated the bands from 750 irreducible k-points. The sums over the Fermi surface are at 300 K, without spin–orbit coupling. The plasma frequency is Drude's, unscreened. All electrons are taken to have one mean free path λ, which isn't calculated. Correlations that make electrons heavier are left out."], "caution": "The crystal's structure or ground state is in some doubt; see the notes after the results.", "values": {"plasma_frequency_eV": 3.38, "rms_fermi_velocity_1e5_m_per_s": 4.07, "resistivity_times_mean_free_path_1e-16_ohm_m2": 19.3, "lowest_plasma_frequency_eV": 2.78, "highest_plasma_frequency_eV": 3.64, "resistivity_times_mean_free_path_along_best_axis_1e-16_ohm_m2": 16.9, "resistivity_times_mean_free_path_along_worst_axis_1e-16_ohm_m2": 26.6}, "structure": {"cell": {"a": 6.67, "c": 10.342}, "sites": [["La", "1a", 0, 0, 0], ["Y", "1b", 0, 0, 0.5], ["Mg", "2h", "1/3", "2/3", 0.2459], ["Mg", "3j", 0.5068, 0.4932, 0], ["Mg", "3k", 0.5028, 0.4972, 0.5], ["Mg", "6n", 0.8279, 0.1721, 0.2536]], "relaxed_in": "r²SCAN", "starting_structure": "a calculated one from the Alexandria database"}, "ground_state": {"method": "r²SCAN", "program": "dft", "energy_above_hull_meV_per_atom": 99, "magnetic_order": "none"}, "notes_on_the_results": {"notes": ["The plasma frequency is 3.64 eV in the ab plane and 2.78 along c, with a root mean square of 3.38. On their own k-mesh, these sums have 0.66 states per eV and atom at the Fermi level.", "The resistivity times λ is 16.9 × 10⁻¹⁶ Ω m² in the ab plane and 26.6 along c, with a harmonic mean of 19.3.", "The remaining notes are on the crystal's structure and ground state.", "Learned potentials relaxed some other structures of this formula and put them higher, and DFT didn't calculate them, so one may still be lower."]}, "run_times": {"this_property": ["r²SCAN single point with band energies, 9 runs (16 atoms, 144 k-points): from 13 s (bands at 24 k-points) to 1.7 min (bands at 750 k-points) on 16 vCPUs, summing to 7.0 min.", "BoltzTraP2, band interpolation and Boltzmann transport, 5 runs (16 atoms, 8 bands): from 4 s (24 irreducible k-points) to 8 s (750 irreducible k-points) on 4 vCPUs (AMD EPYC), summing to 26 s.", "Together these used 1.9 vCPU-hours."]}}